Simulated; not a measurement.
{"material": "Nb₄N₅ on InGaAs₂(001)", "family": "metallic compounds on III–V and II–VI semiconductors", "design": {"semiconductor": "InGaAs2", "face": "(001)", "contact": "Nb4N5"}, "name": "Nb₄N₅ on InGaAs₂(001)", "semiconductor": "InGaAs2", "semiconductor_face": "(001)", "contact": "Nb4N5", "contact_structure": "relaxed from COD 1539323", "contact_space_group": "I4/m", "spin": "none, so any magnetic order is left out", "terminating_element": null, "segregated_element": null, "method": "Periodic cells of alternating semiconductor and contact, each with two interfaces and its own orientation of the contact, which takes the strain. The learned potential PET-MAD chose each cell's endings and arrangement. Our DFT code then relaxed all but the semiconductor's middle in r²SCAN (PAW, 480 eV). A barrier joins r²SCAN's Fermi level to the bulk's HSE06 band edges through the electrostatic potential in that middle, with spin–orbit coupling in the valence edge. It and the interface energy are means of the cell's two interfaces. The interface energy is against the bulk semiconductor and the strained contact, whose strain energy is the learned potential's, at the chemical potentials given, which are in the middle of any range that is left free, and against the pure element for any added atoms. That with no reservoir has each cell at the potentials that favour it least, of those that the two crystals allow with the difference between the two mixed elements held as given. A relaxation has settled once its forces are under 0.12 eV/Å and the next step promises under 0.03 eV, or once they are under 0.35 eV/Å and two steps have gained under 0.03 eV.", "check_against_measurements": {"summary": "This method failed its comparison with measurements on such contacts. Against 47 published barriers of cleanly laid contacts on III–V crystals, nearly all pure metals and two on an antimony-covered face, it was 0.30 eV off (root mean square), and 0.19 eV too low on average. The difference between two contacts on one crystal was 0.22 eV off, which is worse than the 0.17 eV of predicting none, though the difference between two semiconductors under one metal did beat that. These compounds, the ordered alloys and interface energies are unchecked. So these values are this method's, and aren't known to be a real contact's.", "properties": {}}, "notes": ["arsenic's chemical potential is against its layers as r²SCAN relaxed them, which lie much further apart than in grey arsenic", "every interface is clean and at 0 K; the search lets the outer 3 to 4 Å of each crystal mix, which for a reactive metal can take up most or all of the contact, as that may be only 11 Å thick", "the search is short and can miss the lowest arrangement, and the barriers have no image lowering or band bending", "the k-mesh is shifted to leave out the zone's centre, so states at a band's very edge aren't sampled; a negative barrier means that the Fermi level lies in the band, and its size is rough", "VASP supplied the band edges' small steps from the k-mesh to the true extrema, and the spin–orbit shift", "the two mixed elements' chemical potentials differ as the energies of formation of InAs and GaAs do, or as nearly as the contact allows", "InGaAs₂ is an ordered crystal, which stands for the alloy with equal parts"], "caution": "Some of these results are doubtful; see the notes after them.", "electron_barrier_eV": 0.03, "hole_barrier_eV": 0.49, "hse06_band_gap_eV": 0.52, "interface_energy_J_per_m2": 1.65, "interface_energy_with_no_reservoir_J_per_m2": 2.09, "values_are": "means over the cells", "cells_without_a_result": 0, "barrier_standard_error_eV": 0.15, "barrier_standard_error_is": "from the difference between a cell's two interfaces", "chemical_potentials_against_the_elements_eV": {"In": -0.36, "Ga": -0.49, "As": -0.36, "Nb": -1.39, "N": -1.11}, "cells": [{"contact_face": "(110)", "contact_strains_percent": [4.9, -5.2], "area_angstrom2": 103.5, "formula": "As47Ga24In22N70Nb60", "electron_barrier_eV": 0.11, "hole_barrier_eV": 0.41, "interface_energy_J_per_m2": 1.95, "rough_electron_barriers_at_the_semiconductors_upper_and_lower_faces_from_the_field_in_its_middle_eV": [0.33, -0.11], "depth_of_the_deepest_atom_whose_bonding_differs_from_the_bulks_angstrom": 3.4, "k_mesh": [4, 2, 1], "largest_force_eV_per_angstrom": 0.135, "relaxation_settled": false, "thickest_mixed_layer_angstrom": 0.0, "contact_atoms": 130, "contact_atoms_over_3.6_angstrom_from_the_semiconductors": 94, "structure_from_the_learned_potential": {"lattice_angstrom": [[8.308, 0.0, 0.0], [0.0, 12.462, 0.0], [-3.734, -4.377, 37.751]], "species": ["Nb", "Nb", "Nb", "Nb", "Nb", "N", "N", "N", "N", "N", "Nb", "Nb", "Nb", "Nb", "Nb", "N", "N", "N", "N", "N", "Nb", "Nb", "Nb", "Nb", "N", "N", "N", "Nb", "N", "N", "N", "N", "Nb", "Nb", "Nb", "Nb", "N", "N", "N", "Nb", "As", "As", "As", "In", "As", "As", "In", "In", "Ga", "Ga", "Ga", "Ga", "Ga", "Ga", "As", "As", "As", "As", "As", "As", "In", "In", "In", "In", "In", "In", "As", "As", "As", "As", "As", "As", "Ga", "Ga", "Ga", "Ga", "Ga", "Ga", "As", "As", "As", "As", "As", "As", "In", "In", "In", "In", "In", "In", "As", "As", "As", "As", "As", "As", "Ga", "Ga", "Ga", "Ga", "Ga", "Ga", "As", "As", "As", "As", "As", "As", "In", "In", "In", "In", "In", "In", "As", "As", "As", "As", "As", "As", "Ga", "Ga", "Ga", "Ga", "Ga", "Ga", "As", "As", "In", "As", "As", "As", "As", "Nb", "Nb", "N", "N", "Nb", "N", "Nb", "Nb", "N", "N", "Nb", "N", "N", "N", "N", "Nb", "Nb", "N", "Nb", "Nb", "N", "N", "N", "N", "N", "Nb", "Nb", "Nb", "Nb", "Nb", "N", "N", "N", "N", "N", "Nb", "Nb", "Nb", "Nb", "Nb", "N", "N", "N", "N", "N", "Nb", "Nb", "Nb", "Nb", "Nb", "N", "N", "N", "N", "N", "Nb", "Nb", "Nb", "Nb", "Nb", "N", "N", "N", "N", "N", "N", "N", "N", "N", "N", "Nb", "Nb", "Nb", "Nb", "Nb", "N", "N", "N", "N", "N", "Nb", "Nb", "Nb", "Nb", "Nb", "N", "N", "N", "N", "N"], "cartesian_positions_angstrom": [[8.0, 5.01, -14.143], [1.32, 9.966, -14.088], [3.028, 2.471, -14.095], [6.356, 12.444, -14.13], [4.692, 7.459, -14.099], [4.518, 1.007, -13.939], [1.187, 3.52, -13.975], [7.801, 10.974, -13.909], [2.886, 8.55, -13.954], [6.182, 6.014, -13.933], [1.564, 6.996, -13.025], [3.144, 11.972, -12.985], [4.858, 4.467, -13.026], [6.496, 9.451, -12.986], [8.186, 1.967, -13.014], [4.932, 10.847, -12.894], [1.623, 0.884, -12.894], [-0.027, 8.358, -12.963], [3.317, 5.866, -12.887], [6.616, 3.356, -12.95], [5.106, 1.769, -12.138], [1.844, 4.269, -12.238], [3.447, 9.271, -12.143], [0.166, 11.788, -12.008], [3.544, 3.12, -11.968], [1.854, 10.568, -11.951], [0.262, 5.619, -12.034], [6.85, 6.827, -12.05], [6.796, 0.567, -12.016], [5.177, 8.091, -11.928], [2.298, 7.832, -11.116], [3.905, 12.772, -11.135], [5.593, 11.564, -11.144], [4.038, 6.642, -11.124], [0.59, 9.047, -11.166], [7.338, 4.176, -11.26], [7.214, 10.287, -11.084], [5.623, 5.302, -11.144], [0.672, 2.929, -11.115], [2.306, 1.677, -11.027], [0.51, 12.834, -9.509], [7.671, 7.476, -9.43], [4.122, 10.392, -8.95], [1.037, 5.562, -8.729], [3.956, 2.081, -8.708], [3.671, 6.12, -8.59], [6.634, 2.289, -9.242], [1.442, 10.717, -8.299], [0.048, 1.004, -7.079], [8.276, 3.576, -7.19], [8.264, 8.666, -7.337], [4.241, 12.481, -7.384], [4.112, 4.064, -7.252], [4.138, 8.343, -7.424], [6.304, 0.017, -5.996], [6.21, 4.168, -5.935], [6.205, 8.347, -5.984], [2.13, 12.436, -5.988], [2.055, 4.132, -5.871], [2.064, 8.291, -5.967], [6.231, 10.385, -4.323], [6.231, 2.077, -4.323], [6.231, 6.231, -4.323], [2.077, 10.385, -4.323], [2.077, 2.077, -4.323], [2.077, 6.231, -4.323], [0.0, 10.385, -2.726], [8.308, 2.077, -2.726], [8.308, 6.231, -2.726], [4.154, 10.385, -2.726], [4.154, 2.077, -2.726], [4.154, 6.231, -2.726], [0.0, 0.0, -1.363], [8.308, 4.154, -1.363], [8.308, 8.308, -1.363], [4.154, 12.462, -1.363], [4.154, 4.154, -1.363], [4.154, 8.308, -1.363], [6.231, 0.0, 0.0], [6.231, 4.154, 0.0], [6.231, 8.308, 0.0], [2.077, 12.462, 0.0], [2.077, 4.154, 0.0], [2.077, 8.308, 0.0], [6.231, 10.385, 1.597], [6.231, 2.077, 1.597], [6.231, 6.231, 1.597], [2.077, 10.385, 1.597], [2.077, 2.077, 1.597], [2.077, 6.231, 1.597], [0.0, 10.385, 3.195], [8.308, 2.077, 3.195], [8.308, 6.231, 3.195], [4.154, 10.385, 3.195], [4.154, 2.077, 3.195], [4.154, 6.231, 3.195], [0.0, 0.0, 4.557], [8.308, 4.154, 4.557], [8.308, 8.308, 4.557], [4.154, 12.462, 4.557], [4.154, 4.154, 4.557], [4.154, 8.308, 4.557], [6.23, 0.054, 5.933], [6.229, 4.169, 5.894], [6.23, 8.276, 5.903], [2.077, 12.408, 5.931], [2.079, 4.126, 5.953], [2.083, 8.322, 5.922], [6.306, 10.379, 7.435], [2.106, 6.25, 7.514], [6.254, 6.207, 7.529], [1.97, 1.999, 7.536], [6.144, 2.159, 7.552], [2.159, 10.359, 7.602], [0.033, 6.29, 9.11], [0.005, 10.434, 9.109], [4.181, 6.183, 9.126], [4.032, 2.003, 9.152], [4.323, 10.321, 9.148], [8.219, 2.164, 9.178], [7.56, 0.073, 10.337], [3.799, 4.097, 10.45], [5.016, 0.085, 10.458], [0.1, 8.361, 10.498], [4.593, 8.206, 10.515], [8.202, 4.279, 10.536], [2.433, 8.574, 11.594], [5.904, 4.182, 11.662], [2.884, 11.183, 11.794], [1.89, 4.388, 12.092], [6.623, 8.185, 12.18], [0.41, 12.017, 12.408], [5.892, 1.886, 12.463], [7.431, 10.364, 13.941], [4.201, 0.492, 13.971], [5.805, 11.617, 13.992], [4.148, 6.726, 13.971], [5.752, 5.441, 14.003], [2.537, 1.718, 14.011], [0.863, 2.931, 14.024], [2.398, 7.845, 14.047], [0.808, 9.166, 14.115], [7.524, 4.22, 14.118], [1.218, 0.208, 14.878], [4.577, 3.997, 14.793], [2.897, 11.445, 14.873], [1.19, 6.457, 14.87], [7.908, 1.496, 14.991], [6.234, 2.708, 14.968], [2.924, 5.268, 14.972], [6.175, 8.965, 15.085], [7.87, 7.768, 15.118], [4.59, 10.294, 15.141], [3.141, 8.695, 15.766], [1.498, 3.692, 15.752], [6.499, 6.205, 15.862], [8.112, 11.143, 15.827], [4.812, 1.179, 15.849], [3.31, 2.595, 15.868], [6.558, 12.495, 15.901], [1.552, 10.074, 15.938], [8.218, 5.076, 15.931], [4.854, 7.474, 15.945], [1.955, 1.131, 16.789], [3.496, 5.946, 16.86], [6.951, 3.533, 16.863], [0.228, 8.509, 16.892], [5.194, 11.001, 16.889], [5.156, 4.666, 16.907], [3.362, 12.09, 17.015], [1.749, 7.061, 17.017], [0.077, 2.049, 17.079], [6.723, 9.562, 17.119], [2.165, 10.72, 17.894], [3.889, 3.24, 17.853], [5.482, 8.203, 17.909], [7.166, 0.713, 17.893], [0.542, 5.696, 17.904], [2.647, 1.896, 18.733], [4.241, 6.789, 18.72], [5.914, 11.792, 18.762], [7.6, 4.341, 18.773], [0.933, 9.307, 18.766], [7.472, 10.421, 18.953], [0.801, 2.897, 18.935], [2.458, 7.891, 18.921], [4.092, 0.416, 18.919], [5.784, 5.394, 18.897], [2.777, 11.357, 19.807], [4.448, 3.863, 19.756], [6.122, 8.879, 19.829], [7.777, 1.376, 19.817], [1.132, 6.365, 19.822], [1.245, 0.284, 19.883], [2.92, 5.263, 19.887], [4.561, 10.253, 19.87], [6.245, 2.787, 19.902], [7.896, 7.759, 19.881], [1.454, 9.874, 20.792], [3.126, 2.42, 20.788], [4.766, 7.383, 20.732], [6.428, 12.374, 20.789], [8.095, 4.904, 20.808], [8.213, 11.266, 20.852], [1.558, 3.777, 20.823], [3.233, 8.782, 20.859], [4.881, 1.305, 20.828], [6.552, 6.29, 20.86], [3.562, 12.244, 21.732], [5.224, 4.78, 21.729], [6.893, 9.746, 21.751], [0.24, 2.266, 21.751], [1.912, 7.255, 21.73], [0.077, 8.304, 21.915], [1.748, 0.844, 21.911], [3.396, 5.803, 21.924], [5.071, 10.813, 21.895], [6.755, 3.371, 21.923], [3.842, 9.415, 22.772], [5.499, 1.966, 22.748], [7.121, 6.944, 22.78], [0.508, 11.916, 22.767], [2.162, 4.443, 22.767]]}, "structure_relaxed_in_r2scan": {"lattice_angstrom": [[8.308, 0.0, 0.0], [0.0, 12.462, 0.0], [-3.88, -4.322, 37.887]], "species": ["Nb", "Nb", "Nb", "Nb", "Nb", "N", "N", "N", "N", "N", "Nb", "Nb", "Nb", "Nb", "Nb", "N", "N", "N", "N", "N", "Nb", "Nb", "Nb", "Nb", "N", "N", "N", "Nb", "N", "N", "N", "N", "Nb", "Nb", "Nb", "Nb", "N", "N", "N", "Nb", "As", "As", "As", "In", "As", "As", "In", "In", "Ga", "Ga", "Ga", "Ga", "Ga", "Ga", "As", "As", "As", "As", "As", "As", "In", "In", "In", "In", "In", "In", "As", "As", "As", "As", "As", "As", "Ga", "Ga", "Ga", "Ga", "Ga", "Ga", "As", "As", "As", "As", "As", "As", "In", "In", "In", "In", "In", "In", "As", "As", "As", "As", "As", "As", "Ga", "Ga", "Ga", "Ga", "Ga", "Ga", "As", "As", "As", "As", "As", "As", "In", "In", "In", "In", "In", "In", "As", "As", "As", "As", "As", "As", "Ga", "Ga", "Ga", "Ga", "Ga", "Ga", "As", "As", "In", "As", "As", "As", "As", "Nb", "Nb", "N", "N", "Nb", "N", "Nb", "Nb", "N", "N", "Nb", "N", "N", "N", "N", "Nb", "Nb", "N", "Nb", "Nb", "N", "N", "N", "N", "N", "Nb", "Nb", "Nb", "Nb", "Nb", "N", "N", "N", "N", "N", "Nb", "Nb", "Nb", "Nb", "Nb", "N", "N", "N", "N", "N", "Nb", "Nb", "Nb", "Nb", "Nb", "N", "N", "N", "N", "N", "Nb", "Nb", "Nb", "Nb", "Nb", "N", "N", "N", "N", "N", "N", "N", "N", "N", "N", "Nb", "Nb", "Nb", "Nb", "Nb", "N", "N", "N", "N", "N", "Nb", "Nb", "Nb", "Nb", "Nb", "N", "N", "N", "N", "N"], "cartesian_positions_angstrom": [[8.082, 5.049, -14.29], [1.386, 10.019, -14.225], [3.114, 2.511, -14.185], [6.416, 12.405, -14.281], [4.811, 7.5, -14.201], [4.622, 1.034, -14.012], [1.198, 3.515, -13.995], [7.903, 11.007, -13.95], [2.94, 8.532, -14.002], [6.274, 6.037, -13.975], [1.588, 7.056, -12.998], [3.215, 12.03, -13.072], [4.939, 4.468, -13.17], [6.654, 9.452, -13.027], [8.267, 2.03, -12.852], [5.054, 10.886, -12.974], [1.738, 0.944, -13.031], [0.089, 8.399, -13.197], [3.41, 5.908, -12.898], [6.697, 3.405, -13.082], [5.215, 1.865, -12.224], [1.994, 4.262, -12.294], [3.556, 9.314, -12.252], [0.396, 11.902, -11.947], [3.624, 3.098, -12.044], [1.941, 10.572, -12.054], [0.352, 5.588, -12.156], [7.054, 6.916, -12.059], [6.88, 0.521, -12.155], [5.293, 8.13, -11.993], [2.443, 7.915, -11.178], [4.031, 12.835, -11.247], [5.748, 11.576, -11.213], [4.202, 6.653, -11.182], [0.602, 8.991, -11.192], [7.414, 4.17, -11.264], [7.306, 10.34, -11.133], [5.683, 5.34, -11.217], [0.844, 3.046, -11.05], [2.277, 1.58, -11.02], [0.451, 12.878, -9.511], [7.708, 7.467, -9.469], [4.113, 10.457, -8.95], [1.063, 5.57, -8.744], [3.935, 2.085, -8.692], [3.672, 6.145, -8.623], [6.51, 2.318, -9.328], [1.434, 10.705, -8.39], [0.05, 0.993, -7.074], [8.288, 3.572, -7.269], [8.284, 8.667, -7.35], [4.221, 12.498, -7.375], [4.112, 4.088, -7.261], [4.125, 8.387, -7.454], [6.299, 0.013, -5.983], [6.224, 4.169, -5.947], [6.199, 8.344, -6.0], [2.114, 12.446, -5.967], [2.051, 4.129, -5.87], [2.074, 8.298, -5.958], [6.231, 10.385, -4.323], [6.231, 2.077, -4.323], [6.231, 6.231, -4.323], [2.077, 10.385, -4.323], [2.077, 2.077, -4.323], [2.077, 6.231, -4.323], [0.0, 10.385, -2.726], [8.308, 2.077, -2.726], [8.308, 6.231, -2.726], [4.154, 10.385, -2.726], [4.154, 2.077, -2.726], [4.154, 6.231, -2.726], [0.0, 0.0, -1.363], [8.308, 4.154, -1.363], [8.308, 8.308, -1.363], [4.154, 12.462, -1.363], [4.154, 4.154, -1.363], [4.154, 8.308, -1.363], [6.231, 0.0, 0.0], [6.231, 4.154, 0.0], [6.231, 8.308, 0.0], [2.077, 12.462, 0.0], [2.077, 4.154, 0.0], [2.077, 8.308, 0.0], [6.231, 10.385, 1.597], [6.231, 2.077, 1.597], [6.231, 6.231, 1.597], [2.077, 10.385, 1.597], [2.077, 2.077, 1.597], [2.077, 6.231, 1.597], [0.0, 10.385, 3.195], [8.308, 2.077, 3.195], [8.308, 6.231, 3.195], [4.154, 10.385, 3.195], [4.154, 2.077, 3.195], [4.154, 6.231, 3.195], [0.0, 0.0, 4.557], [8.308, 4.154, 4.557], [8.308, 8.308, 4.557], [4.154, 12.462, 4.557], [4.154, 4.154, 4.557], [4.154, 8.308, 4.557], [6.235, 0.05, 5.929], [6.23, 4.173, 5.897], [6.229, 8.288, 5.895], [2.074, 12.406, 5.938], [2.078, 4.121, 5.949], [2.081, 8.345, 5.912], [6.331, 10.378, 7.446], [2.106, 6.264, 7.477], [6.237, 6.226, 7.522], [1.969, 2.003, 7.546], [6.148, 2.156, 7.551], [2.166, 10.358, 7.627], [0.038, 6.33, 9.071], [0.016, 10.411, 9.148], [4.157, 6.182, 9.113], [4.044, 1.984, 9.145], [4.348, 10.313, 9.156], [8.212, 2.16, 9.178], [7.481, 0.059, 10.33], [3.806, 4.082, 10.434], [4.966, 0.061, 10.515], [0.126, 8.341, 10.539], [4.551, 8.193, 10.531], [8.163, 4.326, 10.482], [2.435, 8.639, 11.638], [5.908, 4.346, 11.629], [2.839, 11.287, 11.846], [1.828, 4.25, 12.0], [6.611, 8.051, 12.192], [0.373, 12.069, 12.45], [6.152, 2.018, 12.274], [7.415, 10.39, 13.959], [4.378, 0.745, 13.75], [5.666, 11.618, 14.025], [4.052, 6.69, 13.953], [5.928, 5.725, 13.91], [2.53, 1.679, 13.993], [0.758, 2.948, 13.986], [2.312, 7.86, 14.104], [0.738, 9.2, 14.144], [7.523, 4.298, 14.087], [1.207, 0.245, 15.009], [4.651, 4.134, 14.997], [2.832, 11.494, 14.927], [1.134, 6.501, 14.929], [7.866, 1.599, 15.053], [6.111, 2.704, 14.708], [2.899, 5.29, 15.118], [6.106, 9.086, 15.1], [7.638, 7.725, 14.927], [4.462, 10.367, 15.195], [3.076, 8.743, 15.75], [1.46, 3.735, 15.704], [6.418, 6.221, 16.038], [8.041, 11.161, 15.776], [4.781, 1.233, 15.859], [3.294, 2.588, 15.707], [6.508, 12.635, 15.782], [1.502, 10.108, 16.066], [8.136, 5.152, 15.877], [4.885, 7.54, 15.809], [1.932, 1.202, 16.819], [3.544, 6.061, 16.849], [6.938, 3.585, 16.858], [0.148, 8.533, 16.861], [5.217, 11.117, 16.879], [5.19, 4.65, 17.1], [3.259, 12.086, 17.055], [1.69, 7.149, 17.088], [0.058, 2.159, 17.14], [6.69, 9.586, 17.168], [2.099, 10.757, 18.005], [3.886, 3.293, 17.813], [5.415, 8.264, 17.893], [7.132, 0.798, 17.86], [0.494, 5.755, 17.931], [2.683, 2.017, 18.734], [4.214, 6.904, 18.756], [5.914, 11.961, 18.798], [7.574, 4.409, 18.81], [0.865, 9.334, 18.786], [7.395, 10.479, 18.967], [0.828, 2.97, 18.984], [2.429, 7.97, 18.98], [4.04, 0.469, 18.958], [5.789, 5.527, 18.977], [2.753, 11.432, 20.009], [4.41, 3.955, 19.788], [6.019, 8.949, 19.859], [7.745, 1.446, 19.834], [1.108, 6.438, 19.871], [1.166, 0.327, 19.919], [2.877, 5.328, 19.885], [4.52, 10.324, 19.897], [6.227, 2.89, 19.944], [7.83, 7.843, 19.929], [1.391, 9.936, 20.836], [3.067, 2.451, 20.821], [4.703, 7.423, 20.801], [6.374, 12.46, 20.859], [8.08, 4.983, 20.879], [8.097, 11.33, 20.792], [1.527, 3.846, 20.871], [3.177, 8.837, 20.95], [4.868, 1.378, 20.841], [6.532, 6.34, 20.882], [3.514, 12.312, 21.793], [5.186, 4.818, 21.771], [6.793, 9.818, 21.793], [0.203, 2.35, 21.787], [1.796, 7.282, 21.774], [0.044, 8.411, 21.96], [1.688, 0.91, 21.966], [3.372, 5.895, 21.942], [4.931, 10.775, 21.959], [6.697, 3.414, 21.988], [3.771, 9.479, 22.917], [5.482, 2.048, 22.834], [7.081, 7.043, 22.829], [0.43, 12.001, 22.772], [2.142, 4.531, 22.818]]}}, {"contact_face": "(001)", "contact_strains_percent": [-4.5, -4.5], "area_angstrom2": 86.3, "formula": "As40Ga21In20N70Nb57", "electron_barrier_eV": -0.09, "hole_barrier_eV": 0.61, "interface_energy_J_per_m2": 1.24, "rough_electron_barriers_at_the_semiconductors_upper_and_lower_faces_from_the_field_in_its_middle_eV": [0.21, -0.4], "k_mesh": [4, 4, 1], "largest_force_eV_per_angstrom": 0.138, "relaxation_settled": true, "thickest_mixed_layer_angstrom": 0.0, "contact_atoms": 127, "contact_atoms_over_3.6_angstrom_from_the_semiconductors": 95, "structure_from_the_learned_potential": {"lattice_angstrom": [[4.154, 8.308, 0.0], [-8.308, 4.154, 0.0], [-2.084, -2.059, 40.065]], "species": ["N", "N", "N", "N", "N", "N", "N", "N", "Nb", "Nb", "Nb", "Nb", "Nb", "Nb", "Nb", "Nb", "N", "N", "Nb", "Nb", "Nb", "Nb", "Nb", "Nb", "Nb", "N", "Nb", "N", "N", "N", "N", "N", "N", "N", "N", "N", "Ga", "Ga", "Ga", "Ga", "As", "As", "As", "As", "As", "In", "In", "In", "In", "In", "As", "As", "As", "As", "As", "Ga", "Ga", "Ga", "Ga", "Ga", "As", "As", "As", "As", "As", "In", "In", "In", "In", "In", "As", "As", "As", "As", "As", "Ga", "Ga", "Ga", "Ga", "Ga", "As", "As", "As", "As", "As", "In", "In", "In", "In", "In", "As", "As", "As", "As", "As", "Ga", "Ga", "Ga", "Ga", "Ga", "As", "As", "As", "As", "As", "In", "In", "In", "In", "In", "As", "As", "As", "As", "As", "Ga", "Ga", "Nb", "N", "N", "N", "N", "N", "N", "N", "N", "N", "N", "Nb", "Nb", "Nb", "Nb", "Nb", "Nb", "Nb", "Nb", "N", "N", "Nb", "Nb", "Nb", "Nb", "Nb", "Nb", "Nb", "Nb", "N", "N", "N", "N", "N", "N", "N", "N", "Nb", "Nb", "Nb", "Nb", "Nb", "Nb", "Nb", "Nb", "N", "N", "N", "N", "N", "N", "N", "N", "N", "N", "Nb", "Nb", "Nb", "Nb", "Nb", "Nb", "Nb", "Nb", "N", "N", "N", "N", "N", "N", "N", "N", "N", "N", "Nb", "Nb", "Nb", "Nb", "Nb", "Nb", "Nb", "Nb", "N", "N", "N", "N", "N", "N", "N", "N", "N", "N"], "cartesian_positions_angstrom": [[-4.092, 10.328, -17.256], [-0.013, 6.141, -17.263], [-2.024, 8.333, -17.191], [-6.252, 4.078, -17.177], [-0.033, 10.392, -17.18], [2.046, 4.159, -17.172], [-2.023, 4.094, -17.158], [0.05, 2.113, -17.159], [2.061, 6.25, -17.144], [-2.031, 2.009, -17.106], [0.06, 8.299, -17.089], [-4.185, 4.187, -17.123], [4.136, 8.25, -17.086], [-2.091, 6.168, -17.113], [-4.099, 8.246, -17.1], [-6.168, 6.232, -17.09], [2.097, 8.286, -17.172], [-4.132, 6.212, -17.158], [0.106, 6.217, -15.143], [0.009, 10.292, -15.126], [-4.163, 10.42, -15.128], [-0.087, 2.019, -15.106], [-2.122, 8.267, -15.08], [-6.161, 8.192, -15.07], [-6.14, 4.167, -15.027], [2.132, 6.182, -14.996], [-2.16, 4.235, -15.011], [-2.115, 2.106, -14.936], [-2.046, 6.244, -14.952], [-4.127, 4.117, -14.954], [-6.262, 6.174, -14.92], [-4.16, 8.26, -14.887], [0.064, 8.247, -14.857], [-0.033, 0.02, -14.841], [-2.04, 10.362, -14.775], [0.014, 4.131, -14.693], [0.116, 7.611, -12.853], [-4.215, 11.872, -12.776], [-4.149, 9.164, -12.741], [0.001, 4.923, -12.702], [-6.126, 4.177, -12.067], [-2.2, 4.178, -12.041], [-2.04, 8.302, -11.831], [-6.188, 8.282, -11.776], [2.056, 8.342, -11.67], [-1.959, 10.496, -10.324], [-6.262, 6.093, -10.292], [-2.198, 6.155, -10.293], [-2.031, 2.258, -10.26], [2.084, 6.226, -10.081], [-4.048, 10.386, -8.669], [-0.091, 6.222, -8.664], [0.016, 2.09, -8.653], [-4.109, 2.113, -8.66], [-4.21, 6.218, -8.654], [-4.156, 4.161, -7.269], [-4.136, 8.312, -7.296], [0.002, -0.006, -7.293], [0.006, 4.168, -7.276], [-0.003, 8.314, -7.309], [-6.235, 4.156, -5.918], [2.091, 4.162, -5.929], [2.074, 8.303, -5.938], [-2.073, 4.152, -5.916], [-2.068, 8.308, -5.927], [-2.077, 10.385, -4.323], [-6.231, 6.231, -4.323], [2.077, 6.231, -4.323], [-2.077, 2.077, -4.323], [-2.077, 6.231, -4.323], [-4.154, 2.077, -2.726], [-4.154, 6.231, -2.726], [-4.154, 10.385, -2.726], [0.0, 2.077, -2.726], [0.0, 6.231, -2.726], [-4.154, 4.154, -1.363], [-4.154, 8.308, -1.363], [0.0, 0.0, -1.363], [0.0, 4.154, -1.363], [0.0, 8.308, -1.363], [-6.231, 4.154, 0.0], [2.077, 4.154, 0.0], [2.077, 8.308, 0.0], [-2.077, 4.154, 0.0], [-2.077, 8.308, 0.0], [-2.077, 10.385, 1.597], [-6.231, 6.231, 1.597], [2.077, 6.231, 1.597], [-2.077, 2.077, 1.597], [-2.077, 6.231, 1.597], [-4.154, 2.077, 3.195], [-4.154, 6.231, 3.195], [-4.154, 10.385, 3.195], [0.0, 2.077, 3.195], [0.0, 6.231, 3.195], [-4.154, 4.154, 4.557], [-4.154, 8.308, 4.557], [0.0, 0.0, 4.557], [0.0, 4.154, 4.557], [0.0, 8.308, 4.557], [-6.231, 4.151, 5.962], [2.08, 4.215, 5.898], [2.075, 8.337, 5.93], [-2.076, 4.114, 5.93], [-2.08, 8.239, 5.896], [-2.096, 10.286, 7.501], [-6.226, 6.323, 7.501], [-2.116, 6.175, 7.53], [2.108, 6.279, 7.534], [-2.084, 2.071, 7.595], [-0.006, 6.219, 9.099], [0.028, 2.254, 9.152], [-0.037, 10.185, 9.153], [-4.156, 6.356, 9.15], [-4.161, 10.238, 9.156], [-4.997, 4.129, 9.749], [-7.47, 4.158, 9.759], [0.004, 6.222, 11.529], [-2.072, 2.066, 11.664], [2.074, 6.298, 11.836], [-2.067, 6.149, 11.84], [-4.198, 4.146, 11.854], [-8.251, 4.145, 11.856], [-4.146, 8.301, 11.776], [-0.039, 8.274, 11.968], [0.052, 4.174, 11.961], [-2.064, 10.333, 11.94], [-6.234, 6.267, 11.938], [-4.182, 2.115, 11.901], [0.034, 2.025, 11.907], [-4.214, 6.198, 11.921], [-4.091, 10.4, 11.933], [2.065, 8.375, 12.096], [-2.052, 4.07, 12.093], [-2.141, 8.244, 12.098], [-6.153, 8.358, 12.096], [0.006, 6.226, 13.971], [-6.224, 4.146, 14.132], [-4.206, 4.103, 14.116], [-8.246, 4.194, 14.11], [-6.194, 6.181, 14.146], [-2.105, 10.418, 14.147], [2.068, 6.224, 14.161], [-2.06, 6.223, 14.166], [0.012, 8.299, 14.212], [-0.001, 4.152, 14.204], [2.097, 8.405, 14.095], [-2.088, 4.042, 14.087], [-4.129, 6.271, 14.078], [-0.055, 2.098, 14.065], [-4.091, 2.042, 14.063], [-4.169, 10.335, 14.089], [-2.174, 8.305, 14.095], [-6.126, 8.294, 14.091], [-4.193, 6.26, 16.227], [2.036, 8.342, 16.227], [-4.104, 10.338, 16.237], [-2.031, 4.106, 16.215], [-0.025, 2.041, 16.221], [-2.107, 8.263, 16.223], [-4.116, 2.098, 16.222], [-6.187, 8.34, 16.219], [-2.036, 10.412, 16.373], [0.042, 4.197, 16.376], [-6.26, 6.195, 16.372], [-0.031, 8.256, 16.391], [-2.07, 2.07, 16.287], [-4.147, 8.301, 16.286], [-4.168, 4.178, 16.34], [2.06, 6.261, 16.361], [-4.136, 12.423, 16.344], [-2.049, 6.187, 16.363], [-0.026, 4.185, 18.582], [-2.105, 10.416, 18.597], [0.036, 8.26, 18.605], [-6.196, 6.185, 18.6], [-4.189, 4.12, 18.594], [2.041, 6.198, 18.605], [-8.257, 4.178, 18.603], [-2.03, 6.253, 18.607], [2.118, 8.344, 18.45], [-4.117, 6.267, 18.439], [-2.105, 4.11, 18.424], [-4.182, 10.343, 18.448], [-6.223, 4.147, 18.53], [0.008, 6.225, 18.541], [-0.034, 2.098, 18.442], [-2.11, 8.33, 18.446], [0.038, 10.349, 18.446], [-6.189, 8.273, 18.429], [-4.182, 6.262, 20.608], [2.045, 8.342, 20.616], [-4.112, 10.337, 20.624], [-2.038, 4.108, 20.597], [-0.032, 2.033, 20.615], [-2.11, 8.27, 20.614], [-4.102, 2.107, 20.623], [-6.179, 8.333, 20.6], [-2.035, 10.422, 20.742], [0.041, 4.185, 20.721], [-6.256, 6.187, 20.757], [-0.026, 8.266, 20.751], [-2.067, 2.069, 20.658], [-4.144, 8.3, 20.658], [-4.188, 4.178, 20.735], [2.055, 6.256, 20.765], [-4.116, 12.423, 20.75], [-2.038, 6.196, 20.76]]}, "structure_relaxed_in_r2scan": {"lattice_angstrom": [[4.154, 8.308, 0.0], [-8.308, 4.154, 0.0], [-2.082, -1.993, 40.041]], "species": ["N", "N", "N", "N", "N", "N", "N", "N", "Nb", "Nb", "Nb", "Nb", "Nb", "Nb", "Nb", "Nb", "N", "N", "Nb", "Nb", "Nb", "Nb", "Nb", "Nb", "Nb", "N", "Nb", "N", "N", "N", "N", "N", "N", "N", "N", "N", "Ga", "Ga", "Ga", "Ga", "As", "As", "As", "As", "As", "In", "In", "In", "In", "In", "As", "As", "As", "As", "As", "Ga", "Ga", "Ga", "Ga", "Ga", "As", "As", "As", "As", "As", "In", "In", "In", "In", "In", "As", "As", "As", "As", "As", "Ga", "Ga", "Ga", "Ga", "Ga", "As", "As", "As", "As", "As", "In", "In", "In", "In", "In", "As", "As", "As", "As", "As", "Ga", "Ga", "Ga", "Ga", "Ga", "As", "As", "As", "As", "As", "In", "In", "In", "In", "In", "As", "As", "As", "As", "As", "Ga", "Ga", "Nb", "N", "N", "N", "N", "N", "N", "N", "N", "N", "N", "Nb", "Nb", "Nb", "Nb", "Nb", "Nb", "Nb", "Nb", "N", "N", "Nb", "Nb", "Nb", "Nb", "Nb", "Nb", "Nb", "Nb", "N", "N", "N", "N", "N", "N", "N", "N", "Nb", "Nb", "Nb", "Nb", "Nb", "Nb", "Nb", "Nb", "N", "N", "N", "N", "N", "N", "N", "N", "N", "N", "Nb", "Nb", "Nb", "Nb", "Nb", "Nb", "Nb", "Nb", "N", "N", "N", "N", "N", "N", "N", "N", "N", "N", "Nb", "Nb", "Nb", "Nb", "Nb", "Nb", "Nb", "Nb", "N", "N", "N", "N", "N", "N", "N", "N", "N", "N"], "cartesian_positions_angstrom": [[-4.102, 10.254, -17.251], [-0.044, 6.107, -17.262], [-2.006, 8.273, -17.194], [-6.282, 4.036, -17.184], [-0.036, 10.365, -17.18], [2.052, 4.129, -17.191], [-2.028, 4.026, -17.179], [0.059, 2.034, -17.161], [2.043, 6.216, -17.146], [-2.032, 1.946, -17.104], [0.082, 8.266, -17.101], [-4.201, 4.167, -17.138], [4.105, 8.176, -17.089], [-2.124, 6.105, -17.143], [-4.092, 8.186, -17.088], [-6.155, 6.198, -17.092], [2.093, 8.236, -17.193], [-4.144, 6.173, -17.203], [0.14, 6.182, -15.154], [-0.009, 10.238, -15.108], [-4.163, 10.417, -15.111], [-0.144, 1.988, -15.091], [-2.141, 8.223, -15.08], [-6.158, 8.089, -15.08], [-6.118, 4.112, -15.027], [2.138, 6.122, -14.976], [-2.206, 4.212, -15.044], [-2.138, 2.048, -14.914], [-2.044, 6.207, -14.952], [-4.132, 4.106, -14.952], [-6.266, 6.116, -14.905], [-4.181, 8.206, -14.869], [0.043, 8.184, -14.862], [-0.036, 0.01, -14.845], [-2.059, 10.312, -14.774], [0.023, 4.084, -14.596], [0.147, 7.522, -12.843], [-4.238, 11.838, -12.768], [-4.151, 9.056, -12.797], [-0.004, 4.82, -12.696], [-6.152, 4.155, -12.066], [-2.233, 4.187, -12.019], [-2.018, 8.287, -11.857], [-6.178, 8.28, -11.728], [2.051, 8.343, -11.658], [-1.96, 10.474, -10.34], [-6.266, 6.072, -10.292], [-2.214, 6.161, -10.292], [-2.042, 2.266, -10.255], [2.095, 6.23, -10.06], [-4.037, 10.38, -8.657], [-0.098, 6.215, -8.664], [0.009, 2.082, -8.653], [-4.122, 2.101, -8.658], [-4.215, 6.214, -8.643], [-4.161, 4.152, -7.269], [-4.145, 8.308, -7.289], [0.002, -0.007, -7.291], [0.002, 4.158, -7.28], [-0.007, 8.302, -7.307], [-6.238, 4.157, -5.918], [2.082, 4.163, -5.931], [2.073, 8.302, -5.942], [-2.078, 4.151, -5.922], [-2.072, 8.305, -5.931], [-2.077, 10.385, -4.323], [-6.231, 6.231, -4.323], [2.077, 6.231, -4.323], [-2.077, 2.077, -4.323], [-2.077, 6.231, -4.323], [-4.154, 2.077, -2.726], [-4.154, 6.231, -2.726], [-4.154, 10.385, -2.726], [0.0, 2.077, -2.726], [0.0, 6.231, -2.726], [-4.154, 4.154, -1.363], [-4.154, 8.308, -1.363], [0.0, 0.0, -1.363], [0.0, 4.154, -1.363], [0.0, 8.308, -1.363], [-6.231, 4.154, 0.0], [2.077, 4.154, 0.0], [2.077, 8.308, 0.0], [-2.077, 4.154, 0.0], [-2.077, 8.308, 0.0], [-2.077, 10.385, 1.597], [-6.231, 6.231, 1.597], [2.077, 6.231, 1.597], [-2.077, 2.077, 1.597], [-2.077, 6.231, 1.597], [-4.154, 2.077, 3.195], [-4.154, 6.231, 3.195], [-4.154, 10.385, 3.195], [0.0, 2.077, 3.195], [0.0, 6.231, 3.195], [-4.154, 4.154, 4.557], [-4.154, 8.308, 4.557], [0.0, 0.0, 4.557], [0.0, 4.154, 4.557], [0.0, 8.308, 4.557], [-6.231, 4.153, 5.963], [2.086, 4.195, 5.889], [2.083, 8.376, 5.914], [-2.083, 4.085, 5.914], [-2.086, 8.266, 5.889], [-2.081, 10.294, 7.531], [-6.226, 6.32, 7.53], [-2.196, 6.169, 7.47], [2.197, 6.292, 7.469], [-2.077, 2.076, 7.646], [0.0, 6.249, 8.878], [0.033, 2.263, 9.165], [-0.033, 10.204, 9.172], [-4.159, 6.355, 9.162], [-4.149, 10.254, 9.16], [-4.998, 4.142, 9.837], [-7.481, 4.168, 9.823], [-0.002, 6.235, 11.26], [-2.077, 2.082, 11.751], [1.967, 6.315, 11.867], [-1.969, 6.159, 11.873], [-4.185, 4.171, 11.867], [-8.284, 4.14, 11.849], [-4.156, 8.313, 11.861], [-0.064, 8.217, 11.928], [0.06, 4.253, 11.914], [-2.066, 10.366, 11.932], [-6.245, 6.258, 11.922], [-4.186, 2.11, 11.968], [0.033, 2.046, 11.971], [-4.217, 6.242, 11.964], [-4.093, 10.387, 11.966], [2.025, 8.414, 12.093], [-2.032, 4.058, 12.089], [-2.164, 8.257, 12.109], [-6.151, 8.37, 12.101], [-0.001, 6.231, 14.113], [-6.233, 4.159, 14.14], [-4.224, 4.089, 14.075], [-8.24, 4.23, 14.05], [-6.166, 6.166, 14.075], [-2.145, 10.459, 14.089], [2.038, 6.202, 14.09], [-2.041, 6.268, 14.098], [0.04, 8.263, 14.127], [-0.044, 4.195, 14.106], [2.125, 8.381, 14.157], [-2.128, 4.088, 14.154], [-4.105, 6.256, 14.147], [-0.026, 2.135, 14.152], [-4.127, 2.024, 14.138], [-4.206, 10.369, 14.148], [-2.141, 8.358, 14.169], [-6.171, 8.266, 14.162], [-4.212, 6.285, 16.366], [2.022, 8.369, 16.352], [-4.097, 10.347, 16.366], [-2.018, 4.1, 16.353], [-0.047, 2.018, 16.359], [-2.141, 8.25, 16.355], [-4.103, 2.139, 16.334], [-6.172, 8.374, 16.35], [-2.023, 10.406, 16.313], [0.053, 4.184, 16.307], [-6.283, 6.219, 16.303], [-0.052, 8.284, 16.326], [-2.076, 2.079, 16.311], [-4.156, 8.316, 16.317], [-4.178, 4.21, 16.301], [2.051, 6.286, 16.31], [-4.131, 12.414, 16.294], [-2.051, 6.182, 16.307], [-0.048, 4.226, 18.489], [-2.123, 10.454, 18.504], [0.046, 8.249, 18.499], [-6.182, 6.165, 18.502], [-4.223, 4.11, 18.491], [2.014, 6.189, 18.515], [-8.242, 4.206, 18.5], [-2.009, 6.281, 18.501], [2.124, 8.359, 18.499], [-4.103, 6.282, 18.5], [-2.128, 4.108, 18.478], [-4.201, 10.345, 18.508], [-6.233, 4.155, 18.492], [0.002, 6.238, 18.497], [-0.047, 2.13, 18.496], [-2.122, 8.36, 18.502], [0.041, 10.344, 18.509], [-6.182, 8.261, 18.471], [-4.21, 6.291, 20.628], [2.018, 8.363, 20.631], [-4.1, 10.342, 20.647], [-2.015, 4.107, 20.601], [-0.046, 2.016, 20.618], [-2.131, 8.253, 20.636], [-4.092, 2.14, 20.671], [-6.176, 8.371, 20.59], [-2.024, 10.407, 20.693], [0.056, 4.175, 20.676], [-6.278, 6.221, 20.707], [-0.053, 8.295, 20.691], [-2.07, 2.078, 20.69], [-4.153, 8.315, 20.678], [-4.177, 4.21, 20.673], [2.056, 6.288, 20.725], [-4.133, 12.415, 20.702], [-2.054, 6.185, 20.706]]}}, {"contact_face": "(110)", "contact_strains_percent": [6.1, -6.2], "area_angstrom2": 103.5, "formula": "As55Ga24In25N70Nb61", "electron_barrier_eV": 0.07, "hole_barrier_eV": 0.45, "interface_energy_J_per_m2": 1.76, "rough_electron_barriers_at_the_semiconductors_upper_and_lower_faces_from_the_field_in_its_middle_eV": [0.34, -0.2], "k_mesh": [4, 2, 1], "largest_force_eV_per_angstrom": 0.077, "relaxation_settled": true, "thickest_mixed_layer_angstrom": 0.0, "contact_atoms": 131, "contact_atoms_over_3.6_angstrom_from_the_semiconductors": 93, "structure_from_the_learned_potential": {"lattice_angstrom": [[4.154, 8.308, 0.0], [-8.308, 8.308, 0.0], [-3.273, 2.549, 40.646]], "species": ["Nb", "Nb", "Nb", "Nb", "Nb", "N", "N", "N", "N", "N", "Nb", "Nb", "Nb", "Nb", "Nb", "N", "N", "N", "N", "N", "Nb", "Nb", "Nb", "Nb", "N", "N", "N", "N", "Nb", "N", "N", "Nb", "Nb", "Nb", "N", "N", "N", "N", "Nb", "Nb", "Nb", "In", "As", "As", "As", "As", "As", "As", "In", "In", "In", "In", "In", "In", "As", "As", "As", "As", "As", "As", "Ga", "Ga", "Ga", "Ga", "Ga", "Ga", "As", "As", "As", "As", "As", "As", "In", "In", "In", "In", "In", "In", "As", "As", "As", "As", "As", "As", "Ga", "Ga", "Ga", "Ga", "Ga", "Ga", "As", "As", "As", "As", "As", "As", "In", "In", "In", "In", "In", "In", "As", "As", "As", "As", "As", "As", "Ga", "Ga", "Ga", "Ga", "Ga", "Ga", "As", "As", "As", "As", "As", "As", "In", "In", "In", "In", "In", "In", "As", "As", "As", "As", "As", "As", "Ga", "Ga", "Ga", "Ga", "Ga", "Ga", "As", "As", "As", "As", "As", "As", "As", "Nb", "N", "Nb", "N", "Nb", "Nb", "N", "Nb", "N", "N", "N", "N", "N", "N", "N", "Nb", "Nb", "Nb", "Nb", "Nb", "N", "N", "N", "N", "N", "Nb", "Nb", "Nb", "Nb", "Nb", "N", "N", "N", "N", "N", "Nb", "Nb", "Nb", "Nb", "Nb", "N", "N", "N", "N", "N", "Nb", "Nb", "Nb", "Nb", "Nb", "N", "N", "N", "N", "N", "Nb", "Nb", "Nb", "Nb", "Nb", "N", "N", "N", "N", "N", "N", "N", "N", "N", "N", "Nb", "Nb", "Nb", "Nb", "Nb", "N", "N", "N", "N", "N", "Nb", "Nb", "Nb", "Nb", "Nb", "N", "N", "N", "N", "N"], "cartesian_positions_angstrom": [[-6.607, 9.626, -17.043], [1.632, 6.303, -17.035], [-2.523, 3.015, -17.044], [-2.478, 12.99, -17.029], [-2.521, 8.015, -16.945], [-0.412, 2.135, -16.963], [-4.571, 13.777, -16.941], [-0.442, 7.121, -16.921], [-0.419, 12.136, -16.926], [-4.58, 8.799, -16.889], [-3.656, 10.562, -16.051], [0.497, 8.898, -16.058], [-3.663, 5.568, -15.998], [-3.62, 15.501, -15.99], [0.482, 3.89, -15.986], [-1.636, 4.648, -15.936], [-5.761, 6.307, -15.905], [-5.777, 11.297, -15.915], [2.54, 7.951, -15.915], [-1.605, 9.638, -15.872], [-0.671, 1.389, -15.167], [-0.653, 6.366, -15.08], [-4.836, 13.014, -15.092], [-0.676, 11.368, -15.037], [-2.801, 12.196, -15.013], [1.403, 10.489, -15.004], [-6.997, 8.869, -14.964], [1.359, 5.499, -14.945], [-4.99, 8.009, -14.904], [-2.797, 7.211, -14.828], [0.183, 7.917, -14.153], [2.235, 7.067, -14.122], [-6.26, 10.515, -14.075], [-1.844, 3.736, -14.075], [-4.184, 9.827, -14.022], [-4.11, 4.666, -13.982], [0.083, 2.986, -13.984], [-4.102, 14.69, -13.976], [-2.397, 9.021, -13.975], [-2.218, 13.895, -13.97], [-3.335, 6.27, -13.055], [0.202, 9.515, -12.563], [-5.47, 7.552, -12.241], [-5.361, 12.348, -12.095], [2.684, 8.53, -11.943], [-2.88, 12.256, -11.85], [-1.501, 4.604, -11.704], [-2.012, 8.3, -11.516], [-6.111, 10.038, -10.651], [2.135, 6.263, -10.505], [-2.206, 14.288, -10.254], [-2.0, 2.368, -10.288], [-2.257, 10.43, -10.003], [-2.112, 6.296, -9.84], [0.153, 2.09, -8.828], [0.03, 10.446, -8.704], [-4.246, 14.577, -8.678], [0.173, 6.254, -8.671], [-4.317, 6.189, -8.559], [-4.381, 10.34, -8.592], [0.01, 12.431, -7.215], [-4.212, 8.304, -7.217], [-4.206, 12.483, -7.297], [-0.007, 0.064, -7.354], [0.095, 4.126, -7.349], [0.063, 8.343, -7.308], [-2.107, 12.447, -5.933], [-6.289, 8.306, -5.906], [2.082, 4.157, -5.901], [2.11, 8.334, -5.935], [-2.01, 4.148, -5.957], [-2.057, 8.304, -5.96], [-2.077, 10.385, -4.323], [-2.077, 14.54, -4.323], [-6.231, 10.385, -4.323], [2.077, 6.231, -4.323], [2.077, 10.385, -4.323], [-2.077, 6.231, -4.323], [0.0, 10.385, -2.726], [-4.154, 6.231, -2.726], [-4.154, 10.385, -2.726], [-4.154, 14.54, -2.726], [0.0, 2.077, -2.726], [0.0, 6.231, -2.726], [0.0, 12.462, -1.363], [-4.154, 8.308, -1.363], [-4.154, 12.462, -1.363], [0.0, 0.0, -1.363], [0.0, 4.154, -1.363], [0.0, 8.308, -1.363], [-2.077, 12.462, 0.0], [-6.231, 8.308, 0.0], [2.077, 4.154, 0.0], [2.077, 8.308, 0.0], [-2.077, 4.154, 0.0], [-2.077, 8.308, 0.0], [-2.077, 10.385, 1.597], [-2.077, 14.54, 1.597], [-6.231, 10.385, 1.597], [2.077, 6.231, 1.597], [2.077, 10.385, 1.597], [-2.077, 6.231, 1.597], [0.0, 10.385, 3.195], [-4.154, 6.231, 3.195], [-4.154, 10.385, 3.195], [-4.154, 14.54, 3.195], [0.0, 2.077, 3.195], [0.0, 6.231, 3.195], [0.0, 12.462, 4.557], [-4.154, 8.308, 4.557], [-4.154, 12.462, 4.557], [0.0, 0.0, 4.557], [0.0, 4.154, 4.557], [0.0, 8.308, 4.557], [-2.095, 12.432, 5.917], [-6.234, 8.327, 5.933], [2.109, 4.133, 5.914], [2.103, 8.344, 5.92], [-2.09, 4.14, 5.92], [-2.1, 8.3, 5.942], [2.224, 6.243, 7.455], [-2.11, 14.523, 7.477], [-2.179, 6.201, 7.533], [-2.058, 2.096, 7.571], [-2.172, 10.374, 7.561], [-6.177, 10.397, 7.569], [0.074, 6.157, 8.873], [-0.052, 10.313, 9.089], [-4.284, 6.132, 9.13], [0.053, 2.202, 9.162], [-4.095, 14.555, 9.182], [-4.182, 10.37, 9.292], [-0.017, 8.121, 10.269], [-8.16, 8.414, 10.447], [0.17, 4.327, 10.492], [-4.243, 8.172, 10.568], [-0.091, 12.303, 10.575], [-4.149, 12.531, 10.689], [2.121, 8.283, 11.577], [-2.018, 4.869, 11.598], [-2.069, 7.525, 11.691], [-2.128, 12.134, 12.045], [-6.263, 8.507, 12.075], [2.1, 4.527, 12.135], [1.331, 10.448, 12.348], [-5.789, 10.469, 13.807], [-3.774, 14.521, 13.859], [2.654, 7.033, 13.873], [0.367, 2.849, 13.903], [-1.42, 3.706, 13.923], [-1.509, 8.778, 13.946], [-3.752, 9.61, 13.933], [-1.695, 13.819, 13.948], [0.355, 7.891, 14.008], [-3.821, 4.687, 14.05], [3.284, 8.698, 14.805], [-0.845, 5.414, 14.83], [-0.888, 10.424, 14.836], [-4.976, 7.093, 14.848], [-4.977, 12.056, 14.87], [-7.065, 7.896, 14.844], [1.255, 4.541, 14.902], [1.158, 9.58, 14.923], [-3.01, 11.21, 14.933], [-2.969, 6.192, 15.03], [-2.059, 7.99, 15.727], [-6.215, 9.657, 15.709], [-2.052, 12.97, 15.759], [2.073, 6.285, 15.762], [-2.056, 2.977, 15.783], [-4.222, 8.754, 15.85], [-4.182, 13.715, 15.882], [-0.032, 12.017, 15.888], [-0.034, 2.015, 15.895], [-0.056, 7.043, 15.904], [0.905, 3.784, 16.785], [-3.256, 15.47, 16.777], [-3.242, 10.47, 16.795], [-3.264, 5.481, 16.82], [0.909, 8.77, 16.821], [2.968, 7.909, 16.856], [-1.147, 4.592, 16.878], [-5.329, 11.267, 16.897], [-1.14, 9.604, 16.898], [-5.38, 6.346, 16.906], [-4.543, 7.96, 17.815], [-0.377, 11.268, 17.831], [-0.374, 6.26, 17.84], [-0.385, 1.273, 17.824], [-4.538, 12.922, 17.835], [-3.718, 4.64, 18.723], [0.436, 7.951, 18.72], [0.441, 2.959, 18.71], [-3.705, 14.601, 18.701], [-3.724, 9.629, 18.711], [-1.627, 8.794, 18.826], [-1.62, 3.805, 18.825], [2.536, 7.13, 18.823], [-5.784, 10.45, 18.837], [-1.633, 13.781, 18.818], [-4.869, 7.211, 19.724], [-0.712, 10.53, 19.73], [-0.707, 5.538, 19.732], [3.434, 8.873, 19.715], [-4.882, 12.196, 19.728], [-2.861, 6.277, 19.772], [1.289, 9.598, 19.777], [1.293, 4.603, 19.782], [-7.02, 7.938, 19.782], [-2.87, 11.259, 19.789], [-4.079, 8.879, 20.735], [0.071, 12.2, 20.742], [0.074, 7.214, 20.744], [0.077, 2.229, 20.735], [-4.08, 13.868, 20.726], [-2.069, 7.941, 20.779], [-2.074, 2.96, 20.78], [2.077, 6.279, 20.788], [-6.232, 9.596, 20.809], [-2.076, 12.93, 20.78], [-5.322, 6.368, 21.675], [-1.176, 9.679, 21.692], [-1.159, 4.695, 21.69], [2.988, 8.027, 21.674], [-5.343, 11.329, 21.744], [-3.247, 10.511, 21.81], [-3.23, 5.534, 21.798], [0.933, 8.858, 21.809], [0.924, 3.865, 21.812], [-3.232, 15.51, 21.801], [-6.579, 8.884, 22.715], [-2.421, 12.204, 22.674], [-2.414, 7.207, 22.686], [1.757, 10.536, 22.686], [1.75, 5.561, 22.677]]}, "structure_relaxed_in_r2scan": {"lattice_angstrom": [[4.154, 8.308, 0.0], [-8.308, 8.308, 0.0], [-3.481, 2.386, 40.718]], "species": ["Nb", "Nb", "Nb", "Nb", "Nb", "N", "N", "N", "N", "N", "Nb", "Nb", "Nb", "Nb", "Nb", "N", "N", "N", "N", "N", "Nb", "Nb", "Nb", "Nb", "N", "N", "N", "N", "Nb", "N", "N", "Nb", "Nb", "Nb", "N", "N", "N", "N", "Nb", "Nb", "Nb", "In", "As", "As", "As", "As", "As", "As", "In", "In", "In", "In", "In", "In", "As", "As", "As", "As", "As", "As", "Ga", "Ga", "Ga", "Ga", "Ga", "Ga", "As", "As", "As", "As", "As", "As", "In", "In", "In", "In", "In", "In", "As", "As", "As", "As", "As", "As", "Ga", "Ga", "Ga", "Ga", "Ga", "Ga", "As", "As", "As", "As", "As", "As", "In", "In", "In", "In", "In", "In", "As", "As", "As", "As", "As", "As", "Ga", "Ga", "Ga", "Ga", "Ga", "Ga", "As", "As", "As", "As", "As", "As", "In", "In", "In", "In", "In", "In", "As", "As", "As", "As", "As", "As", "Ga", "Ga", "Ga", "Ga", "Ga", "Ga", "As", "As", "As", "As", "As", "As", "As", "Nb", "N", "Nb", "N", "Nb", "Nb", "N", "Nb", "N", "N", "N", "N", "N", "N", "N", "Nb", "Nb", "Nb", "Nb", "Nb", "N", "N", "N", "N", "N", "Nb", "Nb", "Nb", "Nb", "Nb", "N", "N", "N", "N", "N", "Nb", "Nb", "Nb", "Nb", "Nb", "N", "N", "N", "N", "N", "Nb", "Nb", "Nb", "Nb", "Nb", "N", "N", "N", "N", "N", "Nb", "Nb", "Nb", "Nb", "Nb", "N", "N", "N", "N", "N", "N", "N", "N", "N", "N", "Nb", "Nb", "Nb", "Nb", "Nb", "N", "N", "N", "N", "N", "Nb", "Nb", "Nb", "Nb", "Nb", "N", "N", "N", "N", "N"], "cartesian_positions_angstrom": [[-6.345, 9.676, -17.192], [1.643, 6.452, -17.13], [-2.411, 3.081, -17.101], [-2.363, 13.085, -17.151], [-2.382, 8.135, -17.019], [-0.303, 2.224, -17.025], [-4.472, 13.93, -16.977], [-0.41, 7.189, -17.011], [-0.334, 12.243, -17.016], [-4.428, 8.889, -16.914], [-3.672, 10.781, -16.163], [0.564, 8.964, -16.155], [-3.621, 5.704, -16.045], [-3.53, 15.601, -15.92], [0.433, 4.04, -15.999], [-1.686, 4.776, -16.036], [-5.679, 6.415, -15.991], [-5.786, 11.38, -15.99], [2.592, 8.041, -15.958], [-1.589, 9.758, -15.866], [-0.694, 1.534, -15.222], [-0.634, 6.428, -15.148], [-4.746, 13.099, -15.193], [-0.556, 11.471, -15.121], [-2.686, 12.311, -15.104], [1.429, 10.593, -15.006], [-6.947, 9.021, -15.082], [1.48, 5.581, -15.047], [-4.979, 8.049, -14.846], [-2.702, 7.343, -14.89], [0.286, 7.99, -14.245], [2.289, 7.135, -14.164], [-6.295, 10.645, -14.138], [-1.741, 3.873, -14.096], [-4.131, 9.939, -14.146], [-4.069, 4.762, -14.048], [0.129, 3.068, -13.963], [-4.1, 14.729, -13.937], [-2.398, 9.194, -13.962], [-2.204, 14.022, -14.005], [-3.319, 6.406, -13.16], [0.262, 9.492, -12.623], [-5.513, 7.747, -12.201], [-5.405, 12.324, -12.032], [2.704, 8.545, -11.902], [-2.923, 12.275, -11.886], [-1.728, 4.521, -11.658], [-1.922, 8.287, -11.562], [-6.066, 10.072, -10.534], [2.136, 6.243, -10.493], [-2.232, 14.34, -10.341], [-2.031, 2.316, -10.232], [-2.249, 10.438, -10.086], [-2.134, 6.297, -9.861], [0.141, 2.084, -8.788], [-0.01, 10.429, -8.684], [-4.233, 14.576, -8.674], [0.152, 6.253, -8.669], [-4.352, 6.195, -8.584], [-4.304, 10.334, -8.551], [0.004, 12.444, -7.235], [-4.21, 8.269, -7.211], [-4.185, 12.489, -7.294], [-0.01, 0.054, -7.342], [0.094, 4.135, -7.341], [0.046, 8.333, -7.302], [-2.097, 12.453, -5.924], [-6.287, 8.308, -5.901], [2.091, 4.16, -5.901], [2.099, 8.333, -5.93], [-2.019, 4.151, -5.96], [-2.063, 8.295, -5.948], [-2.077, 10.385, -4.323], [-2.077, 14.54, -4.323], [-6.231, 10.385, -4.323], [2.077, 6.231, -4.323], [2.077, 10.385, -4.323], [-2.077, 6.231, -4.323], [0.0, 10.385, -2.726], [-4.154, 6.231, -2.726], [-4.154, 10.385, -2.726], [-4.154, 14.54, -2.726], [0.0, 2.077, -2.726], [0.0, 6.231, -2.726], [0.0, 12.462, -1.363], [-4.154, 8.308, -1.363], [-4.154, 12.462, -1.363], [0.0, 0.0, -1.363], [0.0, 4.154, -1.363], [0.0, 8.308, -1.363], [-2.077, 12.462, 0.0], [-6.231, 8.308, 0.0], [2.077, 4.154, 0.0], [2.077, 8.308, 0.0], [-2.077, 4.154, 0.0], [-2.077, 8.308, 0.0], [-2.077, 10.385, 1.597], [-2.077, 14.54, 1.597], [-6.231, 10.385, 1.597], [2.077, 6.231, 1.597], [2.077, 10.385, 1.597], [-2.077, 6.231, 1.597], [0.0, 10.385, 3.195], [-4.154, 6.231, 3.195], [-4.154, 10.385, 3.195], [-4.154, 14.54, 3.195], [0.0, 2.077, 3.195], [0.0, 6.231, 3.195], [0.0, 12.462, 4.557], [-4.154, 8.308, 4.557], [-4.154, 12.462, 4.557], [0.0, 0.0, 4.557], [0.0, 4.154, 4.557], [0.0, 8.308, 4.557], [-2.093, 12.432, 5.903], [-6.235, 8.339, 5.912], [2.104, 4.135, 5.908], [2.098, 8.352, 5.907], [-2.09, 4.137, 5.914], [-2.095, 8.308, 5.934], [2.211, 6.252, 7.444], [-2.13, 14.533, 7.45], [-2.165, 6.206, 7.517], [-2.054, 2.09, 7.57], [-2.164, 10.383, 7.561], [-6.173, 10.395, 7.567], [0.068, 6.162, 8.877], [-0.044, 10.328, 9.094], [-4.283, 6.166, 9.083], [0.057, 2.2, 9.151], [-4.107, 14.573, 9.153], [-4.173, 10.371, 9.281], [-0.032, 8.125, 10.292], [-8.144, 8.413, 10.45], [0.202, 4.316, 10.502], [-4.218, 8.169, 10.566], [-0.058, 12.375, 10.519], [-4.161, 12.544, 10.643], [2.11, 8.305, 11.556], [-2.011, 4.84, 11.595], [-2.091, 7.504, 11.7], [-2.102, 12.269, 11.95], [-6.238, 8.482, 12.048], [2.135, 4.496, 12.094], [1.264, 10.44, 12.34], [-6.02, 10.47, 13.796], [-3.815, 14.564, 13.7], [2.7, 7.046, 13.824], [0.353, 2.817, 13.757], [-1.417, 3.638, 13.89], [-1.6, 8.825, 13.946], [-3.686, 9.631, 13.997], [-1.857, 13.884, 13.903], [0.206, 7.917, 14.018], [-3.844, 4.693, 14.099], [3.245, 8.665, 14.814], [-0.885, 5.376, 14.785], [-0.985, 10.45, 14.869], [-5.041, 7.074, 14.9], [-5.1, 12.018, 14.972], [-7.033, 7.976, 14.714], [1.125, 4.491, 14.967], [1.022, 9.586, 14.986], [-3.101, 11.273, 14.987], [-2.892, 6.102, 15.003], [-2.108, 7.972, 15.703], [-6.209, 9.641, 15.846], [-2.021, 12.955, 15.775], [2.014, 6.294, 15.635], [-2.043, 2.936, 15.754], [-4.38, 8.753, 15.823], [-4.126, 13.74, 15.73], [-0.019, 11.966, 15.882], [0.068, 1.924, 15.813], [-0.062, 6.977, 15.878], [0.793, 3.774, 16.796], [-3.338, 15.492, 16.824], [-3.338, 10.453, 16.782], [-3.369, 5.495, 16.834], [0.881, 8.731, 16.809], [3.013, 7.858, 16.893], [-1.336, 4.638, 16.875], [-5.388, 11.33, 17.05], [-1.201, 9.573, 16.92], [-5.643, 6.349, 16.954], [-4.641, 7.94, 17.786], [-0.438, 11.248, 17.845], [-0.479, 6.208, 17.837], [-0.458, 1.24, 17.842], [-4.588, 12.97, 17.784], [-3.667, 4.588, 18.682], [0.363, 7.872, 18.596], [0.332, 2.914, 18.67], [-3.75, 14.525, 18.779], [-3.858, 9.619, 18.718], [-1.7, 8.738, 18.864], [-1.717, 3.735, 18.816], [2.443, 7.091, 18.806], [-5.93, 10.395, 18.833], [-1.695, 13.703, 18.817], [-5.081, 7.262, 19.682], [-0.725, 10.444, 19.772], [-0.842, 5.456, 19.822], [3.122, 8.886, 19.792], [-4.939, 12.147, 19.728], [-3.023, 6.238, 19.834], [1.141, 9.561, 19.742], [1.21, 4.546, 19.785], [-7.177, 7.924, 19.857], [-2.956, 11.207, 19.817], [-4.09, 8.823, 20.721], [-0.011, 12.173, 20.689], [0.042, 7.175, 20.715], [-0.025, 2.194, 20.68], [-4.228, 13.838, 20.793], [-2.017, 7.837, 20.734], [-2.153, 2.904, 20.834], [1.998, 6.22, 20.779], [-6.164, 9.55, 20.707], [-2.277, 12.942, 20.701], [-5.437, 6.33, 21.681], [-1.305, 9.635, 21.688], [-1.294, 4.711, 21.719], [2.905, 8.006, 21.664], [-5.471, 11.297, 21.775], [-3.432, 10.483, 21.869], [-3.473, 5.525, 21.839], [0.833, 8.87, 21.831], [0.712, 3.84, 21.788], [-3.313, 15.459, 21.858], [-6.688, 8.842, 22.7], [-2.536, 12.156, 22.662], [-2.551, 7.15, 22.665], [1.647, 10.473, 22.764], [1.61, 5.504, 22.678]]}}], "notes_on_the_results": {"notes": ["in cell 3 the two interfaces together are rich in the semiconductor's anions, as the search could choose among a face's endings and add atoms; a real contact with fewer to draw on could have another barrier", "the relaxation of cell 1 stopped before it had settled, so those values aren't a fully relaxed interface's", "at electron barriers under 0.17 eV the Fermi level is inside r²SCAN's own conduction band, whose electrons may hold the barrier up", "the search could add or remove atoms at the chemical potentials given, as if from a reservoir, and the interface energy includes what that gained; had the two crystals been their only source, with pure elements left over or the alloy's proportions shifted, the same cells would give 2.09 J/m², or less if those elements reacted in turn", "along (001) this ordered alloy is a stack of pure planes, and the search tried only three of each face's four endings, so which parent compound's layer meets the contact, and a surplus of up to a plane, may come from that limit or from only a slight preference", "the calculated gap is 0.2 to 0.4 eV narrower than the measured one"]}, "run_times": ["structure search with the learned potential PET-MAD, 4 runs (206 to 235 atoms): 1,012 to 1,078 s each on 16 vCPUs (AMD EPYC).", "r²SCAN relaxation in our DFT code, 2 runs (223 to 235 atoms): 757 to 971 s each on 60 vCPUs (AMD EPYC, Intel Xeon).", "r²SCAN single point in our DFT code (223 atoms): 401 s on 60 vCPUs (AMD EPYC).", "r²SCAN relaxation in our DFT code (208 atoms): 945 s on 16 vCPUs (AMD EPYC).", "r²SCAN single point in our DFT code, 2 runs (208 to 235 atoms): 197 to 360 s each on 60 vCPUs (AMD EPYC)."]}